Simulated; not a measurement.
{"formula": "BaSr4Te5", "space_group": "I4/mmm", "property": "Seebeck coefficient against doping and temperature", "of": {"carriers": "electrons"}, "method": {"name": "Boltzmann equation at a constant relaxation time, on r²SCAN's bands with spin–orbit coupling and without rVV10", "program": "The DFT code and BoltzTraP2 26.3.1", "known_error": "In our only tests with gaps over 1 eV in r²SCAN, on three oxides and TiCoSb, whose gaps reach 2.2 eV, it fell short of all 14 measured coefficients, typically by a third. Our checks add no k-points between the lines that a note describes, so a value can occasionally be off by several times what they show, above all where many bands cross near an edge, as in a supercell."}, "notes": ["Each mass is that of one parabolic band with as many electrons and the same conductivity or Seebeck coefficient.", "The values without an axis are for grains of all orientations side by side.", "While one sign of carrier conducts, the coefficient depends on how the relaxation time changes with energy, and not on its length. The second set of values has scattering in proportion to the density of states, which in doped crystals missed measurements by more, nearly always falling short, and sometimes had the wrong sign.", "The highest power factor is sought among the dopings of 10¹⁷ to 10²¹ per cm³ that give the coefficient the carriers' own sign, and leave the Fermi level within 0.5 eV of the gap.", "Doping only moves the Fermi level in the static crystal's bands, which is crude at 10²¹ per cm³. Phonon drag and polarons are left out, and whether the crystal can be so doped or so heated isn't calculated.", "The remaining notes are on the crystal's structure and ground state.", "The gap in r²SCAN+rVV10 is typically 20 to 30% too narrow, by our tests.", "With spin–orbit coupling a gap in r²SCAN+rVV10 is usually too narrow, so it needn't be nearer the real one than the gap without."], "structure": {"cell": {"a": 4.773, "c": 33.679}, "sites": [["Ba", "2a", 0, 0, 0], ["Sr", "4e", 0, 0, 0.201], ["Sr", "4e", 0, 0, 0.3986], ["Te", "2b", 0, 0, 0.5], ["Te", "4e", 0, 0, 0.1026], ["Te", "4e", 0, 0, 0.2997]], "relaxed_in": "r²SCAN+rVV10", "starting_structure": "a calculated one from the Alexandria database"}, "values": {"net_doping_per_cm3": [1e+18, 1e+19, 1e+20, 1e+21], "seebeck_coefficient_microvolt_per_K": {"300 K": [-442, -250, -103, -24], "600 K": [-548, -352, -172, -49], "900 K": [-607, -410, -221, -73]}, "seebeck_coefficient_with_scattering_by_density_of_states_microvolt_per_K": {"300 K": [-384, -193, -60, -9], "600 K": [-480, -285, -117, -24], "900 K": [-540, -343, -162, -40]}, "seebeck_coefficient_by_axis_microvolt_per_K": {"a": {"300 K": [-433, -241, -93, -29], "600 K": [-535, -340, -163, -56], "900 K": [-598, -401, -214, -80]}, "c": {"300 K": [-580, -388, -150, -11], "600 K": [-626, -425, -212, -27], "900 K": [-649, -450, -246, -50]}}, "conductivity_over_relaxation_time_1e18_per_ohm_m_s": {"300 K": [0.07, 0.7, 6.9, 59], "600 K": [0.068, 0.68, 6.7, 57], "900 K": [0.066, 0.66, 6.5, 56]}, "conductivity_over_relaxation_time_by_axis_1e18_per_ohm_m_s": {"a": {"300 K": [0.1, 0.98, 8.6, 66], "600 K": [0.088, 0.88, 8.1, 65], "900 K": [0.081, 0.8, 7.7, 65]}, "c": {"300 K": [0.012, 0.14, 3.4, 45], "600 K": [0.028, 0.29, 3.8, 41], "900 K": [0.036, 0.37, 4.0, 37]}}, "undoped_seebeck_coefficient_microvolt_per_K": {"900 K": -276}, "undoped_seebeck_coefficient_with_scattering_by_density_of_states_microvolt_per_K": {"900 K": -402}, "undoped_seebeck_coefficient_by_axis_microvolt_per_K": {"a": {"900 K": -360}, "c": {"900 K": null}}, "undoped_conductivity_over_relaxation_time_1e18_per_ohm_m_s": {"900 K": 0.00014}, "undoped_conductivity_over_relaxation_time_by_axis_1e18_per_ohm_m_s": {"a": {"900 K": 0.00016}, "c": {"900 K": 9.4e-05}}, "undoped_carriers_of_each_sign_per_cm3": {"900 K": 1300000000000000.0}, "fermi_level_above_the_conduction_band_bottom_eV": {"300 K": [-0.06, 0.0, 0.11, 0.42], "600 K": [-0.19, -0.07, 0.08, 0.41], "900 K": [-0.34, -0.16, 0.04, 0.4]}, "conductivity_mass_in_electron_masses": {"300 K": [0.4, 0.4, 0.41, 0.48], "600 K": [0.41, 0.41, 0.42, 0.49], "900 K": [0.43, 0.43, 0.44, 0.51]}, "seebeck_mass_in_electron_masses": {"300 K": [0.67, 0.68, 0.8, 0.81], "600 K": [0.76, 0.77, 0.81, 0.82], "900 K": [0.8, 0.81, 0.82, 0.84]}, "highest_power_factor_over_relaxation_time_1e10_W_per_m_K2_s": {"300 K": 7.3, "600 K": 21, "900 K": 38}, "doping_at_that_power_factor_per_cm3": {"300 K": 9e+19, "600 K": 2e+20, "900 K": 3e+20}, "seebeck_coefficient_at_that_power_factor_microvolt_per_K": {"300 K": -107, "600 K": -125, "900 K": -134}, "gap_of_these_bands_eV": 1.74}, "ground_state": {"method": "r²SCAN+rVV10", "program": "dft", "energy_above_hull_meV_per_atom": 13, "magnetic_order": "none"}, "notes_on_the_results": {"notes": ["The bands have a gap of 1.74 eV, against a gap of 2.01 eV without spin–orbit coupling.", "The sums count the calculated bands' states within 1.2 eV of the band edges, with BoltzTraP2's limit on the Fermi function's argument (fd._FD_XMAX) set to 60. For the second set, our script finds the mean squared velocity at each energy in bins of 0.005 meV, on up to eight randomly shifted k-meshes.", "BoltzTraP2 interpolated the bands from 401 k-points that symmetry leaves distinct, and misses further points near the edges by about 1 meV. The crystal's lattice planes lie up to 16.8 Å apart, so each k-point near a band edge was put on a line of 16 across the zone, at right angles to those planes. As a check, the sums were repeated with lines of half as many, and with a Fourier series that is smoother from one line to the next, each time with other random shifts. That changes the given tables of Seebeck coefficients and conductivities by 5% or less, with a coefficient's size taken as at least 86 μV/K and at most 500. Any that it changes by over 5%, or doesn't give, is null, as is an axis's coefficient wherever its conductivity is. So is any mass or power factor that rests on one, or itself changes by over 10%, or whose best doping isn't settled.", "The undoped values hang on the gap, and the coefficient above all on the assumption that electrons and holes have the same relaxation time. At 900 K they hold only for a perfect crystal, since a real one's defects can outnumber so few carriers. At 300 and 600 K so few carriers cross the gap that they aren't given."]}, "run_times": {"this_property": ["r²SCAN single point, 2 runs (10 atoms): 7 s (25 k-points) and 12 s (128 k-points) on 4 vCPUs (AMD EPYC).", "r²SCAN single point with band energies, 2 runs (10 atoms, 25 k-points): 10 s (bands at 6 k-points) and 15 s (bands at 31 k-points) on 4 vCPUs (AMD EPYC).", "r²SCAN+SOC single point with band energies, 4 runs (10 atoms, 25 k-points): from 11 s (bands at 21 k-points) to 45 s (bands at 60 k-points) on 16 vCPUs, summing to 2.0 min.", "r²SCAN+SOC single point with band energies, 2 runs (10 atoms, 25 k-points): 1.7 min (bands at 142 k-points) and 2.6 min (bands at 143 k-points) on 16 vCPUs (Intel Xeon).", "BoltzTraP2, band interpolation and Boltzmann transport, 3 runs (10 atoms, 15 bands): from 18 s (401 irreducible k-points) to 21 s (229 irreducible k-points) on 4 vCPUs (AMD EPYC), summing to 60 s.", "Together these used 1.8 vCPU-hours."]}}